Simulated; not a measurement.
{"formula": "YCu5Zn7", "space_group": "Imm2", "property": "optical response and colour of a metal", "method": {"name": "r²SCAN", "program": "dft", "known_error": "In our tests on 21 metals, its reflectance near 633 nm missed the measured one by 4 percentage points in the median, but by 19 to 28 in copper, TiN and AuAl₂, and in an earlier test by 38 in VN."}, "notes": ["The spectrum is that of independent particles, without local fields or spin–orbit coupling. The free electrons' damping isn't calculated, but taken as 0.1 eV. The transitions between bands are smeared by 0.1 eV, and their lifetimes, which would smooth peaks and dips, are left out.", "A reflectance is a flat surface's at normal incidence, and the colour is that of its mirror reflection in daylight. They and ε are means over polarisations. The film is free-standing and has that mean ε, and the sunlight is AM1.5G. The sphere is far smaller than the wavelength, and a value for a range is a mean over photon energy. The dip is the lowest clear local minimum from 390 to 750 nm, and its place is only rough.", "r²SCAN puts the filled d bands of Cu too high, so any transitions from them begin too low, in a true metal by some tenths of an eV.", "The lowest plasmon is taken as the first energy at which ε₁ rises through zero with an ε₂ under 2, or under 5 if that zero is sharp. The strongest peak of energy loss can lie far higher. Over 8 eV ε₁ often grazes zero, so the plasmon can be many eV wide, and another zero could have counted. Its energy hasn't been tested against measurement."], "values": {"unscreened_plasma_energy_of_free_electrons_eV": 4.85, "least_unscreened_plasma_energy_over_polarisations_eV": 4.72, "polarisation_of_plasmon_and_onset": "none, as they are those of the mean ε", "lowest_plasmon_eV": 12.93, "interband_onset_eV": null, "reflectance_percent": {"450 nm": 54, "550 nm": 69, "633 nm": 73, "650 nm": 73}, "permittivity_at_633_nm": {"ε1": -15, "ε2": 14}, "dip_in_reflectance": {"wavelength_nm": 400, "reflectance_percent": 46}, "interband_ε2": {"0.5 eV": 167, "0.75 eV": 80, "1 eV": 49, "1.25 eV": 25, "1.5 eV": 18, "2 eV": 13, "3 eV": 8.9, "5 eV": 6.8}, "plasmonic_quality_−ε1/ε2_at_633_nm": 1.1, "colour_CIELAB": {"L*": 87, "a*": -2, "b*": 13, "C*": 13}, "sunlight_absorbed_by_an_opaque_piece_percent": 25, "daylight_through_a_10_nm_film_percent": 31, "width_of_hyperbolic_range_eV": 0.0, "absorption_of_a_small_sphere_in_water_um2_per_um3": {"400 to 700 nm": 22, "700 to 1350 nm": 2.7}, "mean_interband_ε2_from_800_to_2500_nm": 57}, "structure": {"cell": {"a": 4.885, "b": 8.679, "c": 8.62}, "sites": [["Y", "2a", 0, 0, 0], ["Cu", "2b", 0, 0.5, 0.2844], ["Cu", "8e", 0.2494, 0.2498, 0.7584], ["Zn", "2a", 0, 0, 0.3529], ["Zn", "2a", 0, 0, 0.6553], ["Zn", "2b", 0, 0.5, 0.7278], ["Zn", "4d", 0, 0.285, 0.506], ["Zn", "4d", 0, 0.3508, 0.0123]], "relaxed_in": "r²SCAN", "starting_structure": "a calculated one from the Alexandria database"}, "ground_state": {"method": "r²SCAN", "program": "dft", "energy_above_hull_meV_per_atom": 20, "magnetic_order": "none"}, "notes_on_the_results": {"notes": ["The free electrons' plasma energy is 4.85 eV (5.0 along a, 4.7 along b and 4.8 along c). With the transitions between bands, the lowest plasmon lies at 12.93 eV, where the mean ε₁ rises through zero and ε₂, with the free electrons' part, is 1.0.", "Up to 8 eV, the mean ε₂ of the transitions between bands has a local peak of 12 at 3.4 eV. It is already over 1 at 0.3 eV, the lowest energy that is looked at, so no onset is given. A clear window, in which it stays under 1 just above the plasmon, is looked for only where the plasmon lies under 5 eV.", "At 633 nm, depending on the polarisation, it reflects 74% along a, 69% along b and 75% along c, a contrast of 6 points.", "The absorption of a small sphere of it in water has no strong, clear peak between 0.5 and 5 eV, but rises to 77 μm² per μm³ by 5 eV. The sphere's plasmon needs ε₁ near −3.5 and a small ε₂."]}, "run_times": {"this_property": ["r²SCAN single point with independent-particle optics (13 atoms, 320 k-points, 80-point k-mesh for the optics, 159 bands, k·p interpolation between the k-points): 1.8 min on 4 vCPUs (AMD EPYC)."]}}